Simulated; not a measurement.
{"formula": "La(SeH)2Cl", "space_group": "P2_1/m", "property": "orbital make-up of the electronic states", "method": {"name": "r²SCAN, with Löwdin's projections of the states", "program": "our DFT code", "known_error": "In our tests on 61 crystals, our DFT code and VASP agreed within 0.05 eV on a centre and 1 point on a share nine times in ten, but another choice of orbitals often changes a share by 10 to 60% of itself, and typically moves a centre by 0.1 eV, or by 0.3 for an early metal's d and 0.7 for a metal's p."}, "notes": ["Our DFT code projects the states on free atoms' orbitals, made orthogonal by Löwdin's method, and our own script averages over energy, so counts and shares are approximate.", "A shell's centre is the mean energy of the middle 80% of its filled states, over all its element's atoms, and its marks are the means around their 10% and 90% points. Its count includes its share of the bonds, so a formally empty shell has one too.", "Energies are from the valence-band top, and states are counted down to −12 eV, or −17 for La 5d, Se 4p and Cl 3p. A shell may have gaps between its marks, so its centre is a mean and needn't be a level. Weight in a distant band can pull a mark far out, and the centre too.", "The shares of the highest filled and the lowest empty state are means over any states that are degenerate with them. Those within 0.3 eV can differ, since a flatter band nearby can outweigh that state.", "The rest of the states lies in shells that aren't named, such as most elements' outer s, or in no orbital, as between the atoms. Most metals' empty p shells aren't projected on, so their neighbours' counts and shares take in part of that weight.", "The d shell of La is wide enough to take in part of the neighbours' states, so its weight in the filled states can be too high.", "The f shell of La is empty in the free atom, so its count is mixed in from other states, and its weight in the filled states depends much on the projection.", "r²SCAN puts the empty f levels of La too low, so their share of the lowest empty states can be too high.", "These states are calculated without spin–orbit coupling, which would split Se 4p.", "The remaining notes are on the crystal's structure and ground state.", "The gap in r²SCAN is typically 20 to 30% too narrow, by our tests."], "structure": {"cell": {"a": 7.954, "b": 4.524, "c": 8.013, "beta": 115.88}, "sites": [["La", "2e", 0.1592, 0.25, 0.3387], ["H", "2e", 0.2754, 0.25, 0.8877], ["H", "2e", 0.592, 0.25, 0.8718], ["Se", "2e", 0.1058, 0.25, 0.9169], ["Se", "2e", 0.5766, 0.25, 0.683], ["Cl", "2e", 0.8203, 0.25, 0.4086]], "relaxed_in": "r²SCAN", "starting_structure": "a calculated one, made by putting other elements into a structure from the Materials Project or the Crystallography Open Database and relaxing it with the learned potential PET-OMat"}, "values": {"filled_shells": {"La 5d": {"electrons_per_atom": 1.6, "centre_eV": null, "lower_mark_eV": null, "upper_mark_eV": -1.0}, "La 4f": {"electrons_per_atom": 0.2, "centre_eV": -1.82, "lower_mark_eV": -4.0, "upper_mark_eV": -0.5}, "H 1s": {"electrons_per_atom": 0.6, "centre_eV": -4.66, "lower_mark_eV": -5.4, "upper_mark_eV": -2.8}, "Se 4p": {"electrons_per_atom": 4.5, "centre_eV": -2.29, "lower_mark_eV": -5.1, "upper_mark_eV": -0.7}, "Cl 3p": {"electrons_per_atom": 5.4, "centre_eV": -3.44, "lower_mark_eV": -4.2, "upper_mark_eV": -2.2}}, "shares_within_0.3_eV_of_the_valence_band_top_percent": {"Se 4p": 87, "La 5d": 4, "Cl 3p": 4, "La 4f": 2, "the rest": 2}, "shares_within_0.3_eV_of_the_conduction_band_bottom_percent": {"La 4f": 77, "La 5d": 12, "H 1s": 4, "Se 4p": 2, "the rest": 4}, "shares_of_the_highest_filled_state_percent": {"Se 4p": 88, "Cl 3p": 6, "La 5d": 3, "La 4f": 2, "the rest": 2}, "shares_of_the_lowest_empty_state_percent": {"La 5d": 53, "La 4f": 23, "H 1s": 6, "Se 4p": 3, "Cl 3p": 1, "the rest": 14}}, "ground_state": {"method": "r²SCAN", "program": "our DFT code", "energy_above_hull_meV_per_atom": 12, "magnetic_order": "none"}, "notes_on_the_results": {"notes": ["Part of La 5d lies far down, among the s bands, which pull its lower mark down to −11.7 eV, and can pull its centre too, which comes out at −3.43 eV, so neither is given as a value."]}, "run_times": {"this_property": ["Our DFT code, r²SCAN single point with density of states (12 atoms, 96 k-points, 768-point k-mesh for the density of states): 30 s on 16 vCPUs (Intel Xeon)."]}}